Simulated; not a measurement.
{"formula": "Zr2Zn3Ga3", "space_group": "Pmmm", "property": "electron–phonon coupling and superconductivity", "method": {"name": "Harmonic phonons and their coupling to the electrons by linear response in r²SCAN, without spin–orbit coupling, and then the isotropic Eliashberg equations, with an assumed μ* of 0.13, the conventional value (arXiv:cond-mat/9604124), which we take at the phonons' root mean square energy", "program": "dft", "known_error": "In our tests on 39 superconductors it gave 0.3 to 5.5 times the measured transition temperature, and typically 1.3 times, on 20 its λ was typically 1.5 times the value inferred from experiment, and a few metals that hardly superconduct, or don't, got transitions of up to 12 K."}, "notes": ["The mesh of phonons stands for a supercell 11 Å wide. The electrons' smearing of 0.4 eV, with which the phonons were calculated, can hide a weak charge-density wave. For the sums over the Fermi surface, the phonons and their coupling were interpolated onto a much denser mesh.", "A transition temperature of zero means that none was found down to 0.1 K."], "caution": "Some of these results are doubtful; see the notes after them.", "structure": {"cell": {"a": 4.031, "b": 4.079, "c": 7.995}, "sites": [["Zr", "2q", 0, 0, 0.2536], ["Zn", "1e", 0, 0.5, 0], ["Zn", "2t", 0.5, 0.5, 0.2412], ["Ga", "1b", 0.5, 0, 0], ["Ga", "1d", 0.5, 0, 0.5], ["Ga", "1g", 0, 0.5, 0.5]], "relaxed_in": "r²SCAN", "starting_structure": "a calculated one from the Alexandria database"}, "values": {"electron_phonon_coupling_lambda": 0.23, "lambda_by_the_element_that_moves": {"Zr": 0.06, "Zn": 0.08, "Ga": 0.09}, "three_lowest_branches_share_of_lambda_percent": 15, "most_strongly_coupled_share_of_the_zone_that_gives_half_of_lambda_percent": 44, "superconducting_temperature_K": 0.0, "superconducting_temperature_at_other_mu_star_K": {"0.10": 0, "0.16": 0}, "superconducting_temperature_anisotropic_K": 0.0, "sommerfeld_coefficient_with_phonon_enhancement_mJ_per_K2_per_mol_of_formula_units": 5.7, "states_of_both_spins_at_fermi_level_per_eV_per_atom": 0.25, "plasma_energy_eV": 5.4, "root_mean_square_fermi_speed_1e6_m_per_s": 0.86, "coupling_weighted_logarithmic_mean_phonon_energy_meV": 18, "coupling_weighted_root_mean_square_phonon_energy_meV": 20, "lambda_times_mean_square_phonon_energy_meV2": 91, "phonon_energy_below_which_half_of_lambda_lies_meV": 18, "highest_phonon_energy_meV": 32}, "ground_state": {"method": "r²SCAN", "program": "dft", "energy_above_hull_meV_per_atom": 0, "magnetic_order": "none"}, "notes_on_the_results": {"notes": ["With an eighth of the points on the mesh for the Fermi surface, λ comes out within 1%. The full mesh's density of states is within 3% of the converged one. The phonons' own mesh wasn't refined. At q = (0, 0, 0.5), q = (0, 0.5, 0.5), q = (0.5, 0, 0.5) and q = (0.5, 0.5, 0.5) in the reciprocal axes of the cell that is given, where a distortion would double the primitive cell, the phonons are merely interpolated, so an instability there could be missed."]}, "run_times": {"this_property": ["r²SCAN single point, 2 runs (8 atoms): 10 s (64 k-points) and 29 s (648 k-points) on 4 vCPUs (Intel Xeon).", "r²SCAN relaxation (8 atoms, 294 k-points, 4 steps): 9 s on 16 vCPUs (Intel Xeon).", "r²SCAN DFPT electron–phonon coupling with its ground state, Boltzmann resistivity and Eliashberg equations (8 atoms, 216 k-points, 8-point q-mesh, 4,096-point fine k- and q-mesh): 41 min on 60 vCPUs (Intel Xeon).", "Together these used 41 vCPU-hours."]}}